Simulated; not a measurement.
{"fragment": "SiCl2", "formula": "SiCl2", "face": "tetragonal WSi₂(112)", "about": "Part of a network of reactions for the thermal atomic layer deposition of WSi2 on itself. The slab was cut from the crystal at rev-vdW-DF2's lattice (a = 3.226, c = 7.858 Å), and is 8.4 Å thick, with its lowest 57% of atoms held and Si outermost. In rev-vdW-DF2 it had the lowest surface energy of 19 endings of 9 low-index faces that aren't polar, each in its smallest cell, at chemical potentials midway between those of the film's equilibria with its two neighbouring solids. In rev-vdW-DF2's tests of this slab with Cl, CO and an adatom, a finer k-mesh than the energies' moved an energy of adsorption by up to 0.005 eV (0.3%), a wider cell (where the site was the same) by 0.04 eV (2.4%), and more held layers by 0.09 eV (5.5%), where the percentages are of those energies' mean size. Its outer atoms shift off their symmetric places, in patterns that lie within 0.02 eV a cell of one another. The film is taken to be this form of the crystal, though it may grow in another, or be amorphous.", "method": "Plane-wave PAW DFT. rev-vdW-DF2 made the structures and vibrations, from starts that learned potentials proposed, and r²SCAN+rVV10, optB88-vdW and RPBE are single points on those structures. optB88-vdW is close kin to rev-vdW-DF2, so their agreement shows little, and RPBE has no dispersion, so it binds large fragments too weakly. A star marks what is adsorbed. Each fragment is alone in its cell on a clean face, where a film that grows is crowded and rough. Energies are electronic, with no zero-point energy unless they say so. The slab is W24Si60, with its lowest 48 atoms held, in a cell of 1.24 nm² by 25 Å, with a dipole correction. Its k-mesh is 2×2 shifted for structures and 3×3 for energies, which are extrapolated from a Gaussian smearing of 0.2 eV. Each energy had a search for lower electronic states. rev-vdW-DF2's also tested for a magnet, and the other methods have spin only where it found one. Free molecules and solids were relaxed in rev-vdW-DF2 too, in cells and meshes of their own, and each method has one cutoff for them and the slab. Atoms count as bonded within 1.22 times the sum of their covalent radii plus 0.1 Å, and hollows of different stacking aren't told apart. Wavenumbers are with the slab held still, so by the reduced mass the stretch of a bond to one of its atoms is too low, by up to about half where that atom is much the lighter.", "search": "The learned potential PET-MAD relaxed 112 starts, which were made by docking it at random sites. It then tried 64 changes to the lowest. Another learned potential relaxed 144 more starts. DFT relaxed 5 of the proposed structures.", "known_errors": ["Against 9 binding energies of H, O and small molecules on Ru, Rh and Ir, derived from measurements, the mean absolute error was 0.33 eV (29% of the mean size) in rev-vdW-DF2, 0.49 (43%) in r²SCAN+rVV10, 0.33 (29%) in optB88-vdW and 0.29 (25%) in RPBE. In rev-vdW-DF2, all of them were too strong. RPBE's error is mostly that of NH₃ and two alkanes, which it binds too weakly or not at all. In rev-vdW-DF2, 7 differences between them of over 0.2 eV (0.61 on average) were 25% off, and 100% had the right sign. So rev-vdW-DF2 missed our pass mark (0.2 eV and 25%, with differences under 50% off and 85% right in sign). Trends between faces are barely tested. No measured case had a halogen, a precursor or a large ligand, or was on Mo or a compound.", "A random 75 early fragments were searched again, about three times as hard and from another seed. In rev-vdW-DF2 that found a state over 0.1 eV lower (3% of a mean formation energy) in 6 of them, by at most 0.8 eV. The larger ones among them had had about 50 to 65 starts on PET-MAD, where later ones have 112."], "first_starts_that_became_something_else_on_PET-MAD": {"SiCl* + Cl*": 26}, "adsorption_energy_eV": {"reaction": "SiCl2(g) → SiCl2*", "rev-vdW-DF2": -2.21, "r²SCAN+rVV10": -2.61, "optB88-vdW": -2.17, "RPBE": -1.48, "range": "1.13 eV, 53% of their mean size (0.44 eV without RPBE)", "signs": "agree"}, "formation_energy_eV": {"reaction": "2 HCl(g) + SiH4(g) → SiCl2* + 3 H2(g)", "rev-vdW-DF2": -2.41, "r²SCAN+rVV10": -2.53, "optB88-vdW": -2.43, "RPBE": -1.56, "range": "0.97 eV, 43% of their mean size (0.12 eV without RPBE)", "signs": "agree"}, "desorption": {"about": "Whole, by detailed balance with an ideal gas, assuming that every collision sticks with no barrier, on 15 sites a nm². It may react sooner. The adsorbate's atoms vibrate harmonically on a rigid slab, with imaginary modes and those under 50 cm⁻¹ raised to that, which understates the entropy of what is loosely bound.", "°C": [200, 300, 400], "rev-vdW-DF2_zero_point_change_on_adsorbing_eV": 0.05, "free_energy_of_adsorption_at_10_Pa_eV": {"rev-vdW-DF2": [-0.87, -0.61, -0.35], "r²SCAN+rVV10": [-1.28, -1.02, -0.76], "optB88-vdW": [-0.84, -0.58, -0.32], "RPBE": [-0.14, 0.12, 0.38]}, "log10_rate_constant_per_s": {"rev-vdW-DF2": [-5.4, -1.5, 1.2], "r²SCAN+rVV10": [-9.7, -5.1, -1.8], "optB88-vdW": [-5.0, -1.2, 1.4], "RPBE": [2.4, 4.9, 6.7], "range": [12.1, 10.0, 8.5], "range_without_RPBE": [4.7, 3.9, 3.2]}}, "in_rev-vdW-DF2": {"bonded": "Si to 1 Si and 1 W", "bonds_to_the_slab_Å": {"Si2–Si(s)": [2.28], "Si2–W(s)": [2.54]}, "own_bonds_Å": {"Cl1–Si2": 2.09, "Si2–Cl3": 2.09}, "bader_charge_e": -0.1, "bader_charges_e": {"Cl1": -0.74, "Si2": 1.37, "Cl3": -0.74}, "work_function_eV": {"clean": 4.63, "with_it": 4.93}, "d_band_centre_of_the_bonded_atoms_when_clean_eV": -0.31, "largest_move_of_a_slab_atom_Å": 0.28, "wavenumbers_cm-1": "35 71 75 127 130 228 287 497 510", "poses_and_their_eV_above_it_on_the_structures_mesh": [["Si to 1 Si and 1 W", 0.0], ["Si to 1 Si and 1 W", 0.07], ["Si to 2 Si", 0.16], ["Si to 3 Si", 0.27], ["Si to 2 Si and 1 W", 0.53]], "structure_Å": "Cl1 0.00 0.00 2.63; Si2 -1.46 0.76 1.33; Cl3 -2.61 2.02 2.53; W(s) -1.06 1.14 -1.14; Si(s) -2.60 -0.81 0.14"}, "run_times": ["a search for a fragment's poses with the learned potential PET-MAD (87 atoms): 334 s on 16 vCPUs (AMD EPYC).", "relaxations with a learned potential, and not DFT (87 atoms): 17 s on one shared H100.", "rev-vdW-DF2 relaxation of a slab, 6 runs (84 to 87 atoms): 26 to 104 s each on 16 vCPUs (AMD EPYC).", "rev-vdW-DF2 single point on a slab, with a search for lower electronic states, 3 runs (84 to 87 atoms): 16 to 354 s each on 16 vCPUs (AMD EPYC).", "r²SCAN+rVV10 single point on a slab, with a search for lower electronic states, 2 runs (84 to 87 atoms): 82 to 120 s each on 16 vCPUs (AMD EPYC).", "optB88-vdW single point on a slab, with a search for lower electronic states, 2 runs (84 to 87 atoms): 29 to 43 s each on 16 vCPUs (AMD EPYC).", "RPBE single point on a slab, with a search for lower electronic states, 2 runs (84 to 87 atoms): 19 to 27 s each on 16 vCPUs (AMD EPYC).", "rev-vdW-DF2 force constants of an adsorbate by finite differences in the DFT code (87 atoms): 220 s on 16 vCPUs (AMD EPYC)."]}